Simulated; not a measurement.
{"series": "The (-101) twin boundary in monoclinic crystals", "what_changes": "the crystal", "about": "These values are gathered from the members' own records, and the series may have further members that aren't given here. A pair of members is compared in the methods that have both. The methods disagree on it if two put it in opposite orders, each by more than any stated margin, and it's otherwise too close to tell if one is within that margin. Signs are counted likewise. A percentage is null where the mean size is within the margin. Agreement between methods doesn't show that they're right.", "quantities": [{"quantity": "the boundary's energy, in J/m²", "methods_and_checks": ["DFT at 0 K in the DFT code, on the lowest form that a search with potentials found, but for any that was set aside. r²SCAN relaxed it, and HSE06 and PBEsol are single points, scaled to their own bulk volumes. The boundary has the crystal's own composition. The parted faces keep the boundary's repeat, or a small multiple of it, with no larger reconstruction, and may keep part of the boundary. A larger repeat or a further search may find a weaker cut. Too few measurements could be compared to pass or fail our energies of oxides' boundaries. The mean error of r²SCAN was 0.83 J/m² for 2 loosely measured polycrystals, MgO and Al₂O₃ (45% of their size). Two or three ordered boundaries stood for each."], "members": [{"member": "HfO2", "r²SCAN": 0.742, "HSE06": 0.735, "PBEsol": 0.704}, {"member": "ZrO2", "r²SCAN": 0.672, "HSE06": 0.682, "PBEsol": 0.642}], "agreement": {"margin": 0.02, "all methods": {"on_each_member's_sign": {"agree": 2, "disagree": 0}, "on_each_pair's_order": {"agree": 1, "disagree": 0}}, "HSE06 against r²SCAN": {"on_each_member's_sign": {"agree": 2, "disagree": 0}, "on_each_pair's_order": {"agree": 1, "disagree": 0}, "mean_difference": 0.0015, "mean_absolute_difference_as_percent_of_the_mean_size": 1.2, "mean_absolute_difference_in_changes_between_members_as_percent_of_their_mean_size": 24.3}, "PBEsol against r²SCAN": {"on_each_member's_sign": {"agree": 2, "disagree": 0}, "on_each_pair's_order": {"agree": 1, "disagree": 0}, "mean_difference": -0.034, "mean_absolute_difference_as_percent_of_the_mean_size": 4.8, "mean_absolute_difference_in_changes_between_members_as_percent_of_their_mean_size": 11.4}}}, {"quantity": "the work of separation, in J/m²", "methods_and_checks": ["DFT at 0 K in the DFT code, on the lowest form that a search with potentials found, but for any that was set aside. r²SCAN relaxed it, and HSE06 and PBEsol are single points, scaled to their own bulk volumes. The boundary has the crystal's own composition. The parted faces keep the boundary's repeat, or a small multiple of it, with no larger reconstruction, and may keep part of the boundary. A larger repeat or a further search may find a weaker cut. Too few measurements could be compared to pass or fail our energies of oxides' boundaries. The mean error of r²SCAN was 0.83 J/m² for 2 loosely measured polycrystals, MgO and Al₂O₃ (45% of their size). Two or three ordered boundaries stood for each."], "members": [{"member": "HfO2", "r²SCAN": 2.36, "HSE06": 2.09, "PBEsol": 2.18}, {"member": "ZrO2", "r²SCAN": 2.18, "HSE06": 1.93, "PBEsol": 2.02}], "agreement": {"margin": 0.04, "all methods": {"on_each_member's_sign": {"agree": 2, "disagree": 0}, "on_each_pair's_order": {"agree": 1, "disagree": 0}}, "HSE06 against r²SCAN": {"on_each_member's_sign": {"agree": 2, "disagree": 0}, "on_each_pair's_order": {"agree": 1, "disagree": 0}, "mean_difference": -0.26, "mean_absolute_difference_as_percent_of_the_mean_size": 11.5, "mean_absolute_difference_in_changes_between_members_as_percent_of_their_mean_size": 11.1}, "PBEsol against r²SCAN": {"on_each_member's_sign": {"agree": 2, "disagree": 0}, "on_each_pair's_order": {"agree": 1, "disagree": 0}, "mean_difference": -0.17, "mean_absolute_difference_as_percent_of_the_mean_size": 7.5, "mean_absolute_difference_in_changes_between_members_as_percent_of_their_mean_size": 11.1}}}, {"quantity": "the excess volume, in Å³/Å²", "methods_and_checks": ["DFT at 0 K in the DFT code, on the lowest form that a search with potentials found, but for any that was set aside. r²SCAN relaxed it, and HSE06 and PBEsol are single points, scaled to their own bulk volumes. The boundary has the crystal's own composition. The parted faces keep the boundary's repeat, or a small multiple of it, with no larger reconstruction, and may keep part of the boundary. A larger repeat or a further search may find a weaker cut. Too few measurements could be compared to pass or fail our energies of oxides' boundaries. The mean error of r²SCAN was 0.83 J/m² for 2 loosely measured polycrystals, MgO and Al₂O₃ (45% of their size). Two or three ordered boundaries stood for each."], "members": [{"member": "HfO2", "r²SCAN": 0.06}, {"member": "ZrO2", "r²SCAN": 0.06}]}]}